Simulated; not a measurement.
{"formula": "Ba6Mg7F26", "space_group": "Immm", "property": "electronic permittivity and Born charges", "method": {"name": "HSE06 perturbation theory, with the ions held, on the structure from r²SCAN", "program": "dft", "known_error": "In our tests of HSE06 on 19 crystals without moments, the electronic permittivity was typically 2% from the measured one, and at worst 35% too low."}, "notes": ["The indices and the reflectance, at normal incidence, hold well below the gap and above the vibrations, and the polarisability is by Clausius and Mossotti's relation. A single permittivity is a mean over directions, and the single index and the reflectance follow from the mean electronic permittivity. The principal indices are listed lowest first, and the birefringence is their spread.", "Tensors have x along a and y in the plane of a and b, and a Born tensor is that of the atom at its site's listed position, with a row for each direction of the field. An element's sites are numbered in the structure's order.", "The structure's stability wasn't tested in HSE06.", "The remaining notes are on the crystal's structure and ground state.", "The gap of a halide in r²SCAN is typically 25 to 35% too narrow, by our tests."], "values": {"electronic_permittivity": 2.21, "refractive_index": 1.49, "principal_refractive_indices": [1.483, 1.488, 1.491], "birefringence": 0.008, "reflectance_below_the_gap": 0.038, "electronic_polarisability_Å3_per_formula_unit": 36.5, "electronic_permittivity_tensor": [[2.22, 0, 0], [0, 2.21, 0], [0, 0, 2.2]], "born_charges_e": [{"site": "Ba1", "mean": 2.61, "tensor": [[2.56, 0, 0], [0, 2.81, 0], [0, 0, 2.46]]}, {"site": "Ba2", "mean": 2.63, "tensor": [[2.68, 0, 0], [0, 2.57, 0.04], [0, 0.03, 2.64]]}, {"site": "Mg1", "mean": 2.01, "tensor": [[2.11, 0, 0], [0, 1.9, 0], [0, 0, 2.03]]}, {"site": "Mg2", "mean": 2.03, "tensor": [[2.04, 0, 0], [0, 2.12, 0], [0, 0, 1.93]]}, {"site": "Mg3", "mean": 2.0, "tensor": [[2.06, 0, 0], [0, 1.95, 0], [0, 0, 2.0]]}, {"site": "Mg4", "mean": 2.08, "tensor": [[2.11, 0, 0], [0, 2.1, 0], [0, 0, 2.04]]}, {"site": "F1", "mean": -1.08, "tensor": [[-1.01, 0, 0], [0, -1.16, 0], [0, 0, -1.07]]}, {"site": "F2", "mean": -1.17, "tensor": [[-1.25, 0, 0], [0, -1.05, 0], [0, 0, -1.22]]}, {"site": "F3", "mean": -1.05, "tensor": [[-1.06, 0, 0], [0, -0.84, 0], [0, 0, -1.26]]}, {"site": "F4", "mean": -1.16, "tensor": [[-1.22, 0, 0], [0, -1.16, 0.03], [0, 0.03, -1.1]]}, {"site": "F5", "mean": -1.15, "tensor": [[-1.18, 0.08, 0], [0.07, -1.13, 0], [0, 0, -1.13]]}, {"site": "F6", "mean": -1.12, "tensor": [[-1.06, -0.03, 0], [-0.05, -1.2, 0], [0, 0, -1.12]]}, {"site": "F7", "mean": -1.21, "tensor": [[-1.24, 0.06, 0.08], [0.06, -1.26, -0.16], [0.08, -0.15, -1.12]]}]}, "structure": {"cell": {"a": 5.834, "b": 12.132, "c": 15.038}, "sites": [["Ba", "4i", 0, 0, 0.1468], ["Ba", "8l", 0, 0.2395, 0.351], ["Mg", "2b", 0, 0.5, 0.5], ["Mg", "4f", 0.2532, 0.5, 0], ["Mg", "4g", 0, 0.2323, 0], ["Mg", "4j", 0.5, 0, 0.2789], ["F", "4i", 0, 0, 0.4113], ["F", "4j", 0.5, 0, 0.1303], ["F", "4j", 0.5, 0, 0.4108], ["F", "8l", 0, 0.2193, 0.1274], ["F", "8n", 0.2507, 0.1123, 0], ["F", "8n", 0.2562, 0.3367, 0], ["F", "16o", 0.2322, 0.3865, 0.2421]], "relaxed_in": "r²SCAN", "starting_structure": "a calculated one from the Materials Project"}, "ground_state": {"method": "r²SCAN", "program": "dft", "energy_above_hull_meV_per_atom": 1, "magnetic_order": "none"}, "run_times": {"this_property": ["HSE06 single point (39 atoms, 9 k-points): 23 s on 16 vCPUs (AMD EPYC).", "HSE06 DFPT permittivity and Born charges with their ground state (39 atoms, 9 k-points, further k-points of its own for the field's response): 87 s on 32 vCPUs (Intel Xeon).", "Together these used 53 vCPU-minutes."]}}